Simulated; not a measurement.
{"formula": "K2CdZrO4", "space_group": "P2/m", "property": "electric field gradients and quadrupole couplings", "method": {"name": "r²SCAN", "program": "dft", "known_error": "In our tests on 74 crystals, 83 quadrupole couplings of various elements lay typically 10% from the measured ones, and within 25% four times in five, though small ones can be far off."}, "notes": ["The gradients are for atoms at rest. Vzz is the tensor's principal value of largest size. A coupling is the size of eQVzz/h, for the isotope's tabulated quadrupole moment Q (Stone, IAEA, INDC(NDS)-0833, 2021). A site's number counts its element's sites in the structure's order.", "The remaining notes are on the crystal's structure and ground state.", "The gap in r²SCAN is typically 20 to 30% too narrow, by our tests."], "values": {"sites": {"K1": {"Vzz_1e21_V_per_m2": -4.05, "asymmetry": 0.06, "Vzz_axis": "at 40° to its shortest bond (to O)", "isotope": "39K", "quadrupole_coupling_size_MHz": 5.91, "highest_NQR_line_MHz": 2.96}, "K2": {"Vzz_1e21_V_per_m2": -6.15, "asymmetry": 0.16, "Vzz_axis": "at 39° to its shortest bond (to O)", "isotope": "39K", "quadrupole_coupling_size_MHz": 8.96, "highest_NQR_line_MHz": 4.5}, "Cd": {"Vzz_1e21_V_per_m2": 12.8, "asymmetry": 0.05}, "Zr": {"Vzz_1e21_V_per_m2": 9.16, "asymmetry": 0.5, "isotope": "91Zr", "quadrupole_coupling_size_MHz": 39.0, "highest_NQR_line_MHz": 11.2}, "O1": {"Vzz_1e21_V_per_m2": -2.69, "asymmetry": 0.4, "isotope": "17O", "quadrupole_coupling_size_MHz": 1.66, "highest_NQR_line_MHz": 0.484}, "O2": {"Vzz_1e21_V_per_m2": -0.98, "asymmetry": 0.29, "isotope": "17O", "quadrupole_coupling_size_MHz": 0.607, "highest_NQR_line_MHz": 0.179}}}, "structure": {"cell": {"a": 5.894, "b": 3.304, "c": 6.464, "beta": 108.71}, "sites": [["K", "1a", 0, 0, 0], ["K", "1e", 0.5, 0.5, 0], ["Cd", "1f", 0, 0.5, 0.5], ["Zr", "1g", 0.5, 0, 0.5], ["O", "2m", 0.2592, 0, 0.6814], ["O", "2n", 0.3022, 0.5, 0.3098]], "relaxed_in": "r²SCAN", "starting_structure": "a calculated one from the Alexandria database"}, "ground_state": {"method": "r²SCAN", "program": "dft", "energy_above_hull_meV_per_atom": 14, "magnetic_order": "none"}, "run_times": {"this_property": ["r²SCAN single point with electric field gradients (8 atoms, 320 k-points): 18 s on 4 vCPUs (Intel Xeon)."]}}